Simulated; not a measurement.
{"material": "amorphous SiO₂/largely crystalline HfO₂ with an oxide layer of 75% Ba and 25% Ti", "family": "dipole layers between amorphous silica and largely crystalline hafnia", "design": {"dopant": "Ba", "codopant": "Ti", "share": 25}, "added_cations_1e14_per_cm2": {"Ba": 5.44, "Ti": 1.81}, "method": "Learned potentials made this structure. NEP89 quenched the two films, and PET-MAD relaxed them, and then, with every mass set to 25 u, melted the middle of the stack at 5000 K, held it at 3200 K for 4.5 ps, cooled it to 1400 K in 9 ps and then to 100 K, and relaxed it. r²SCAN at 500 eV (PAW, Γ point, dipole correction) then relaxed it for up to 12 steps, towards 0.12 eV/Å. Atoms tagged 0 stayed where the potentials put them, and those tagged 2 moved as one body. The undoped stacks' and crystalline oxides' values were calculated beforehand in the DFT code, with the same PAW files. A threshold shift is the vacuum step of a blank, which is the same stack with a layer of HfO₂, less this stack's.", "check_against_measurements": "This method missed its check: for six elements, differences between mean shifts were 0.32 V off, where 0.25 was allowed and predicting no change gives 0.44. That supports a large change's direction, and not its size. The other quantities are unchecked. No measured shift was compared for Ba. Measured with Ti alone, in other stacks: about +0.25 V for 1 nm of its oxide (Maeng et al., Applied Physics Letters 96, 082905, 2010).", "limits": "There is no silicon channel, gate metal or fixed charge, and the layer was put at the interface by hand. The potentials have no explicit long-range electrostatics. PET-MAD's energies favour large dipoles more than r²SCAN's do, so it probably exaggerates differences between layers. The slab's free faces can set its gap. The melt's height is fixed by an assumed volume for each oxide, which the added thickness mostly repeats.", "note": "This is one small glass. Its step scatters from glass to glass by 0.6 to 1.2 V, depending on the layer, so only the mean of many is a prediction. A state's shares are as the DFT code divides it among the atoms, and another division would give other shares.", "zero_of_the_shifts": "The blank only adds HfO₂ to HfO₂, which should shift nothing, yet its vacuum step lies 0.26 ± 0.05 V from that of the stack with no layer, for an unknown cause. So the zero of these shifts is unsure by about that much, and those from the blank were mostly more negative than the measured ones.", "threshold_shift_of_all_cells_V": {"mean": -1.033, "standard_error": 0.081, "cells": 127, "mean_from_the_stack_with_no_layer": -0.768}, "r2SCAN": {"vacuum_step_hafnia_less_silica_eV": -1.741, "slab_gap_eV": 2.577, "highest_filled_state_shares": {"Si": 0.02, "O": 0.94, "Hf": 0.0, "Ba": 0.04, "Ti": 0.0}, "lowest_empty_state_shares": {"Si": 0.01, "O": 0.2, "Hf": 0.0, "Ba": 0.01, "Ti": 0.78}, "threshold_shift_V": -0.341, "largest_force_left_eV_per_angstrom": 0.118, "dopants": {"Ba": {"effective_coordination_number": 4.52, "oxygen_bond_angstrom": 2.644, "share_of_its_oxygens_on_Si": 0.65, "share_of_its_oxygens_on_Hf": 0.35}, "Ti": {"effective_coordination_number": 4.6, "oxygen_bond_angstrom": 1.883, "share_of_its_oxygens_on_Si": 0.78, "share_of_its_oxygens_on_Hf": 0.22}}, "Si_O_Si_bridges": 41, "oxygens_on_one_Si": 14, "O_O_bonds": 0}, "structure_from_the_learned_potentials": {"cell_angstrom": [10.5, 10.5, 30.0], "elements": "Si Si Si O O Si O Si O O O O O Si O Si O Si O O O Si O O Si O O O O O Si Si Si O Si Si O Si O O O O Si O Si O O O O O Si Si O O O Si Si O O O Si O O Si O O O O O O O O Hf O O O Hf O O O O O O O O O O O Hf Hf O O O O Hf O Hf Hf Hf Hf Hf O O O O Hf O Hf O Hf Hf O O O O Hf O O Hf O Hf Hf Hf O O Hf Hf O Hf Hf O O O O Hf O O O O O O O O O Ba Ba O Ba O Ba Ti O O O O O O O O Ba Ti Ba", "tags": "100000100111101010100010000011111100110000011010001111111110111101101000122212212212222111111221112121211212122211211122211221112212212111221221111111111111111111", "positions_angstrom": [[3.509, 6.164, 12.296], [4.351, 6.326, 9.068], [2.448, 8.462, 8.219], [2.838, 4.144, 6.379], [7.627, 9.33, 5.521], [5.653, 1.527, 7.968], [5.127, 0.795, 9.26], [7.677, 0.293, 6.215], [6.146, 0.677, 6.649], [0.018, 3.747, 12.717], [9.483, 0.891, 12.557], [3.963, 6.241, 10.656], [2.809, 7.529, 12.752], [7.079, 5.138, 6.321], [6.888, 0.636, 11.746], [1.261, 4.443, 6.628], [1.598, 3.088, 10.398], [0.442, 7.311, 6.569], [4.587, 9.784, 11.198], [1.574, 8.473, 6.835], [0.241, 3.421, 5.827], [9.214, 2.897, 6.144], [8.742, 5.552, 12.294], [8.537, 1.519, 5.485], [8.112, 7.9, 6.151], [5.745, 7.101, 8.909], [7.882, 7.853, 7.772], [10.353, 6.924, 8.02], [9.735, 4.198, 10.237], [9.472, 2.557, 14.841], [0.435, 7.11, 9.553], [8.331, 1.34, 11.542], [8.686, 6.985, 11.551], [1.195, 5.846, 10.187], [7.291, 6.694, 8.761], [4.309, 4.074, 7.057], [8.466, 8.101, 12.673], [7.482, 8.486, 13.943], [3.362, 9.729, 8.567], [4.557, 2.524, 7.37], [8.149, 4.062, 5.76], [8.451, 0.153, 7.633], [8.473, 1.536, 8.502], [9.988, 7.593, 10.779], [3.92, 10.488, 9.89], [7.405, 5.312, 7.913], [1.436, 8.383, 9.493], [3.285, 7.091, 8.133], [7.002, 2.208, 8.571], [9.685, 7.836, 5.717], [5.581, 10.329, 12.41], [9.256, 4.112, 11.778], [7.75, 6.687, 10.282], [2.361, 4.938, 12.482], [8.096, 2.974, 11.849], [8.38, 2.745, 16.037], [2.489, 2.041, 11.272], [8.908, 1.193, 10.022], [1.562, 1.391, 12.451], [4.376, 4.826, 8.492], [1.31, 4.45, 13.602], [7.208, 7.373, 14.999], [4.732, 5.671, 13.232], [0.809, 4.308, 9.811], [0.984, 4.418, 8.248], [2.542, 0.68, 10.329], [3.937, 2.553, 11.521], [9.368, 2.627, 7.742], [6.138, 9.012, 13.19], [7.318, 6.586, 5.587], [1.026, 5.926, 5.991], [5.529, 4.662, 6.132], [1.196, 10.126, 20.351], [3.798, 6.45, 22.693], [6.285, 1.204, 24.452], [3.798, 9.949, 22.695], [6.415, 2.948, 20.363], [6.327, 6.45, 22.495], [1.08, 6.446, 22.516], [4.042, 8.114, 16.877], [6.284, 4.701, 24.449], [3.486, 1.196, 24.513], [4.83, 2.978, 19.033], [8.725, 8.198, 24.515], [1.04, 4.696, 24.472], [6.285, 8.206, 24.445], [9.054, 2.943, 22.701], [6.86, 2.636, 15.585], [6.638, 9.885, 20.383], [4.227, 8.202, 18.787], [5.271, 8.195, 20.776], [10.329, 4.723, 20.853], [8.0, 9.892, 18.759], [6.327, 9.957, 22.491], [2.337, 6.447, 24.096], [9.735, 8.666, 16.866], [1.145, 6.289, 20.324], [8.947, 4.646, 18.777], [10.172, 1.195, 22.996], [8.984, 1.206, 19.088], [7.578, 9.948, 24.08], [0.205, 8.194, 20.622], [1.082, 9.948, 22.515], [5.187, 4.767, 20.875], [2.254, 1.487, 20.054], [2.336, 2.946, 24.095], [5.371, 6.395, 18.765], [10.169, 4.695, 22.998], [7.871, 8.181, 20.577], [7.578, 6.448, 24.082], [2.336, 9.947, 24.096], [9.054, 9.946, 22.699], [7.663, 4.692, 20.419], [3.301, 4.872, 17.242], [6.329, 2.946, 22.493], [0.982, 2.981, 20.466], [2.878, 9.608, 19.461], [7.657, 1.161, 20.618], [7.577, 2.944, 24.082], [3.485, 8.197, 24.512], [4.916, 4.7, 22.976], [3.966, 4.895, 19.055], [6.672, 6.474, 20.356], [1.082, 2.941, 22.513], [3.8, 2.948, 22.697], [9.218, 8.217, 18.909], [3.97, 1.013, 19.073], [2.282, 4.453, 20.102], [4.915, 8.201, 22.974], [4.917, 1.199, 22.976], [2.825, 6.825, 19.408], [1.041, 8.198, 24.473], [8.724, 4.694, 24.513], [0.39, 0.221, 14.921], [10.17, 8.197, 22.998], [8.811, 4.11, 16.847], [10.329, 1.218, 20.883], [0.005, 10.182, 18.826], [1.041, 1.199, 24.473], [8.727, 1.194, 24.514], [0.041, 6.293, 18.672], [9.055, 6.447, 22.703], [3.484, 4.699, 24.511], [5.168, 1.14, 20.86], [1.295, 9.284, 12.201], [5.608, 3.248, 13.069], [1.666, 3.014, 14.319], [1.678, 2.917, 16.749], [0.929, 5.504, 14.711], [1.595, 7.1, 16.358], [0.237, 1.746, 13.745], [10.349, 2.942, 18.83], [5.372, 9.993, 18.752], [4.9, 0.732, 13.516], [8.857, 1.27, 16.904], [3.536, 1.22, 17.227], [8.142, 9.796, 14.744], [7.74, 2.852, 18.808], [8.038, 6.538, 18.664], [5.432, 5.982, 15.754], [9.456, 10.183, 15.936], [5.484, 0.153, 15.9]]}, "structure_after_r2SCAN": {"cell_angstrom": [10.5, 10.5, 30.0], "elements": "Si Si Si O O Si O Si O O O O O Si O Si O Si O O O Si O O Si O O O O O Si Si Si O Si Si O Si O O O O Si O Si O O O O O Si Si O O O Si Si O O O Si O O Si O O O O O O O O Hf O O O Hf O O O O O O O O O O O Hf Hf O O O O Hf O Hf Hf Hf Hf Hf O O O O Hf O Hf O Hf Hf O O O O Hf O O Hf O Hf Hf Hf O O Hf Hf O Hf Hf O O O O Hf O O O O O O O O O Ba Ba O Ba O Ba Ti O O O O O O O O Ba Ti Ba", "tags": "100000100111101010100010000011111100110000011010001111111110111101101000122212212212222111111221112121211212122211211122211221112212212111221221111111111111111111", "positions_angstrom": [[3.48, 6.272, 12.266], [4.351, 6.326, 9.068], [2.448, 8.462, 8.219], [2.838, 4.144, 6.379], [7.627, 9.33, 5.521], [5.653, 1.527, 7.968], [5.126, 0.787, 9.25], [7.677, 0.293, 6.215], [6.146, 0.677, 6.649], [0.034, 3.831, 12.664], [9.512, 0.969, 12.546], [3.936, 6.283, 10.641], [2.722, 7.614, 12.691], [7.079, 5.138, 6.321], [6.91, 0.669, 11.72], [1.261, 4.443, 6.628], [1.51, 3.093, 10.408], [0.442, 7.311, 6.569], [4.568, 9.843, 11.208], [1.574, 8.473, 6.835], [0.241, 3.421, 5.827], [9.214, 2.897, 6.144], [8.729, 5.618, 12.313], [8.537, 1.519, 5.485], [8.112, 7.9, 6.151], [5.745, 7.101, 8.909], [7.882, 7.853, 7.772], [10.353, 6.924, 8.02], [9.68, 4.266, 10.212], [9.476, 2.722, 14.796], [0.419, 7.122, 9.554], [8.34, 1.396, 11.54], [8.654, 7.046, 11.554], [1.17, 5.858, 10.199], [7.291, 6.694, 8.761], [4.309, 4.074, 7.057], [8.407, 8.198, 12.637], [7.46, 8.618, 13.935], [3.362, 9.729, 8.567], [4.557, 2.524, 7.37], [8.149, 4.062, 5.76], [8.451, 0.153, 7.633], [8.473, 1.536, 8.502], [9.962, 7.624, 10.769], [3.9, 10.513, 9.884], [7.405, 5.312, 7.913], [1.429, 8.387, 9.49], [3.285, 7.091, 8.133], [7.002, 2.208, 8.571], [9.685, 7.836, 5.717], [5.568, 10.432, 12.39], [9.239, 4.185, 11.767], [7.737, 6.697, 10.286], [2.397, 4.998, 12.487], [8.097, 3.028, 11.843], [8.294, 2.957, 15.901], [2.474, 2.075, 11.228], [8.921, 1.217, 10.024], [1.611, 1.448, 12.47], [4.376, 4.826, 8.492], [1.301, 4.538, 13.568], [7.226, 7.507, 14.999], [4.731, 5.847, 13.196], [0.761, 4.331, 9.802], [0.984, 4.418, 8.248], [2.505, 0.699, 10.301], [3.931, 2.604, 11.358], [9.368, 2.627, 7.742], [6.085, 9.133, 13.234], [7.318, 6.586, 5.587], [1.026, 5.926, 5.991], [5.529, 4.662, 6.132], [0.977, 10.456, 20.239], [3.587, 6.769, 22.605], [6.074, 1.523, 24.364], [3.587, 10.269, 22.607], [6.194, 3.256, 20.265], [6.117, 6.77, 22.408], [0.87, 6.765, 22.428], [3.807, 8.427, 16.796], [6.073, 5.02, 24.362], [3.275, 1.515, 24.425], [4.606, 3.303, 18.958], [8.514, 8.517, 24.428], [0.829, 5.016, 24.385], [6.074, 8.526, 24.358], [8.844, 3.262, 22.613], [6.797, 2.828, 15.385], [6.423, 10.192, 20.296], [4.005, 8.519, 18.699], [5.05, 8.509, 20.691], [10.117, 5.035, 20.786], [7.804, 10.184, 18.69], [6.116, 10.276, 22.404], [2.126, 6.766, 24.008], [9.585, 8.888, 16.838], [0.924, 6.589, 20.232], [8.715, 4.932, 18.647], [9.961, 1.514, 22.908], [8.768, 1.517, 19.007], [7.367, 10.267, 23.992], [-0.014, 8.51, 20.503], [0.871, 10.267, 22.427], [4.972, 5.097, 20.789], [2.015, 1.818, 19.902], [2.126, 3.265, 24.008], [5.156, 6.718, 18.673], [9.958, 5.014, 22.91], [7.648, 8.478, 20.504], [7.367, 6.767, 23.995], [2.126, 10.266, 24.008], [8.843, 10.265, 22.611], [7.447, 4.99, 20.31], [3.089, 5.187, 17.167], [6.118, 3.265, 22.405], [0.756, 3.302, 20.383], [2.668, 9.935, 19.378], [7.436, 1.472, 20.533], [7.366, 3.263, 23.994], [3.274, 8.516, 24.424], [4.705, 5.019, 22.889], [3.748, 5.221, 18.973], [6.454, 6.774, 20.267], [0.871, 3.26, 22.426], [3.589, 3.268, 22.609], [9.0, 8.491, 18.837], [3.756, 1.322, 18.977], [2.056, 4.767, 20.002], [4.704, 8.52, 22.886], [4.706, 1.519, 22.888], [2.601, 7.144, 19.32], [0.83, 8.518, 24.385], [8.513, 5.013, 24.426], [0.345, 0.366, 14.944], [9.96, 8.517, 22.91], [8.658, 4.334, 16.728], [10.11, 1.534, 20.798], [-0.185, 10.539, 18.705], [0.83, 1.518, 24.385], [8.516, 1.513, 24.427], [-0.172, 6.55, 18.584], [8.844, 6.766, 22.616], [3.273, 5.018, 24.423], [4.944, 1.453, 20.771], [1.221, 9.391, 12.101], [5.567, 3.414, 12.921], [1.664, 3.11, 14.298], [1.456, 3.236, 16.718], [0.892, 5.582, 14.676], [1.39, 7.309, 16.3], [0.259, 1.846, 13.729], [10.108, 3.261, 18.762], [5.168, 10.3, 18.662], [4.892, 0.905, 13.437], [8.692, 1.522, 16.832], [3.369, 1.544, 17.133], [8.121, 9.961, 14.678], [7.499, 3.144, 18.698], [7.818, 6.839, 18.573], [5.226, 6.334, 15.663], [9.36, 10.415, 15.921], [5.356, 0.46, 15.837]]}, "run_times": ["melt and quench of 2 cells with the learned potential PET-MAD, 64 runs (162 atoms): 2,388 to 5,431 s each on 4 vCPUs (AMD EPYC, Intel Xeon).", "r²SCAN relaxation, 127 runs (162 atoms): 102 to 823 s each on 16 vCPUs (AMD EPYC, Intel Xeon).", "HSE06 single point, 4 runs (162 atoms): 502 to 1,070 s each on 16 vCPUs (AMD EPYC, Intel Xeon)."]}